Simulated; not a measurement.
{"formula": "NiPdB", "space_group": "P2_1/m", "property": "Bader charges", "method": {"name": "r²SCAN, with Bader's analysis of the density", "program": "our DFT code", "known_error": "In our tests on over 100 crystals, our DFT code's and VASP's mean charges of an element differed by 0.01 e in the median, and by about 0.3 e at most, in perchlorates, where our DFT code's match a calculation with all the electrons."}, "notes": ["A Bader charge is not an oxidation state: in a salt it's usually smaller, and in an alloy it also counts how the atoms share the space.", "Our own script averages the atoms' charges, and gives any maximum of the density on a bond between two like atoms of a non-metal or metalloid to those atoms.", "Electrons between the atoms, as in an electride, count as an atom's unless the density has a maximum there."], "values": {"mean_charges_e": {"Ni": 0.16, "Pd": -0.12, "B": -0.05}, "mean_basin_volumes_Å3": {"Ni": 9.9, "Pd": 15.3, "B": 6.3}}, "structure": {"cell": {"a": 4.006, "b": 2.998, "c": 5.326, "beta": 99.91}, "sites": [["Ni", "2e", 0.1752, 0.25, 0.154], ["Pd", "2e", 0.2769, 0.25, 0.6476], ["B", "2e", 0.6406, 0.25, 0.0356]], "relaxed_in": "r²SCAN", "starting_structure": "a calculated one from the Alexandria database"}, "ground_state": {"method": "r²SCAN", "program": "our DFT code", "energy_above_hull_meV_per_atom": 83, "magnetic_order": "none"}, "run_times": {"this_property": ["Our DFT code, r²SCAN single point with Bader charges (6 atoms, 1,320 k-points): 60 s on 4 vCPUs (Intel Xeon)."]}}